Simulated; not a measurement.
{"formula": "WMo3Se2S6", "space_group": "P3m1", "property": "Raman spectrum", "method": {"name": "harmonic modes at Γ, from force constants by displacements in r²SCAN+rVV10, and Born charges and Raman tensors by perturbation theory in r²SCAN, with Placzek's formula for a powder's areas at 532 nm and 300 K, off resonance", "program": "The DFT code, with our own scripts for the modes, their symmetries and their areas", "known_error": "In our tests on 40 insulators, half of 110 measured Raman lines were met within 1.4%, and nine in ten within 7%; the line of largest area was the one that is measured strongest in 8 of 10 crystals (whose spectra we took from memory), and no efficiency was set against a measured one."}, "notes": ["Strongest means of largest area. Widths aren't calculated, and a narrow line may stand taller.", "Only a few kinds of bond are examined in naming a mode's motion, so it may also stretch others.", "Polar modes are given at their transverse frequencies, with only the Raman area that is scattered within about 15 cm⁻¹ of those. Their longitudinal and oblique waves scatter at other frequencies, and are left out of the lines, the total and the shares.", "Stability away from Γ wasn't calculated.", "The values leave out spin–orbit coupling."], "caution": "Some of these results are doubtful; see the notes after them.", "structure": {"cell": {"a": 3.203, "c": 25.244}, "sites": [["W", "1a", 0, 0, 0], ["Mo", "1a", 0, 0, 0.4912], ["Mo", "1b", "1/3", "2/3", 0.2458], ["Mo", "1b", "1/3", "2/3", 0.7452], ["Se", "1a", 0, 0, 0.6781], ["Se", "1a", 0, 0, 0.8123], ["S", "1a", 0, 0, 0.1846], ["S", "1a", 0, 0, 0.3071], ["S", "1b", "1/3", "2/3", 0.0615], ["S", "1b", "1/3", "2/3", 0.4299], ["S", "1b", "1/3", "2/3", 0.5524], ["S", "1b", "1/3", "2/3", 0.9385]], "relaxed_in": "r²SCAN+rVV10", "starting_structure": "a calculated one from the Alexandria database"}, "values": {"lines_allowed_by_symmetry": 22, "strongest_line_cm-1": 248, "strongest_line_percent_of_area": 29, "strongest_line_efficiency_1e-9_per_cm_per_sr": 1500, "total_efficiency_1e-9_per_cm_per_sr": 5200, "lines": [{"frequency_cm-1": 19, "symmetry": "E", "area_percent_of_strongest": null, "kinetic_energy_and_motion": "Mo 29%, W 28%, Se 24%"}, {"frequency_cm-1": 20, "symmetry": "E", "area_percent_of_strongest": null, "kinetic_energy_and_motion": "Mo 44%, S 30%, W 15%"}, {"frequency_cm-1": 29, "symmetry": "E", "area_percent_of_strongest": null, "kinetic_energy_and_motion": "Mo 51%, S 33%"}, {"frequency_cm-1": 33, "symmetry": "A1", "area_percent_of_strongest": null, "kinetic_energy_and_motion": "Mo 29%, W 28%, Se 25%"}, {"frequency_cm-1": 35, "symmetry": "A1", "area_percent_of_strongest": null, "kinetic_energy_and_motion": "Mo 44%, S 30%, W 16%"}, {"frequency_cm-1": 50, "symmetry": "A1", "area_percent_of_strongest": "<1", "kinetic_energy_and_motion": "Mo 52%, S 33%"}, {"frequency_cm-1": 172, "symmetry": "E", "area_percent_of_strongest": "<1", "kinetic_energy_and_motion": "Se 100%"}, {"frequency_cm-1": 248, "symmetry": "A1", "area_percent_of_strongest": 100, "kinetic_energy_and_motion": "Se 100%"}, {"frequency_cm-1": 282, "symmetry": "E", "area_percent_of_strongest": "<1", "kinetic_energy_and_motion": "S 100%; stretches Mo–S"}, {"frequency_cm-1": 283, "symmetry": "E", "area_percent_of_strongest": "<1", "kinetic_energy_and_motion": "S 100%; stretches Mo–S"}, {"frequency_cm-1": 294, "symmetry": "E", "area_percent_of_strongest": "<1", "kinetic_energy_and_motion": "S 100%; stretches W–S"}, {"frequency_cm-1": 294, "symmetry": "E", "area_percent_of_strongest": 9, "kinetic_energy_and_motion": "Mo 62%, Se 38%"}, {"frequency_cm-1": 351, "symmetry": "E", "area_percent_of_strongest": 44, "kinetic_energy_and_motion": "S 74%, W 26%; stretches W–S"}, {"frequency_cm-1": 362, "symmetry": "A1", "area_percent_of_strongest": "<1", "kinetic_energy_and_motion": "Mo 62%, Se 38%"}, {"frequency_cm-1": 379, "symmetry": "E", "area_percent_of_strongest": 60, "kinetic_energy_and_motion": "S 60%, Mo 40%; stretches Mo–S"}, {"frequency_cm-1": 379, "symmetry": "E", "area_percent_of_strongest": 35, "kinetic_energy_and_motion": "S 60%, Mo 40%; stretches Mo–S"}, {"frequency_cm-1": 409, "symmetry": "A1", "area_percent_of_strongest": "<1", "kinetic_energy_and_motion": "S 100%; stretches Mo–S"}, {"frequency_cm-1": 412, "symmetry": "A1", "area_percent_of_strongest": 58, "kinetic_energy_and_motion": "S 100%; stretches Mo–S"}, {"frequency_cm-1": 422, "symmetry": "A1", "area_percent_of_strongest": 41, "kinetic_energy_and_motion": "S 100%; stretches W–S"}, {"frequency_cm-1": 434, "symmetry": "A1", "area_percent_of_strongest": "<1", "kinetic_energy_and_motion": "S 75%, W 25%; stretches W–S"}, {"frequency_cm-1": 466, "symmetry": "A1", "area_percent_of_strongest": "<1", "kinetic_energy_and_motion": "S 60%, Mo 40%; stretches Mo–S"}, {"frequency_cm-1": 468, "symmetry": "A1", "area_percent_of_strongest": "<1", "kinetic_energy_and_motion": "S 61%, Mo 39%; stretches Mo–S"}], "optical_modes_by_where_symmetry_allows_them": {"Raman and infrared": "11A1 + 11E"}, "mean_electronic_permittivity": 11.84}, "ground_state": {"method": "r²SCAN+rVV10", "program": "dft", "energy_above_hull_meV_per_atom": 10, "magnetic_order": "none"}, "notes_on_the_results": {"notes": ["Its lines under 50 cm⁻¹ aren't counted among the strongest, in the shares or in the efficiencies. They lie close to the laser's own line, and their areas go nearly as the inverse square of an unsure frequency. As calculated, and in percent of the strongest line above 50 cm⁻¹, those areas are under 1 at 19, under 1 at 20, 20 at 29, under 1 at 33 and under 1 at 35 cm⁻¹.", "In the vibration at 248 cm⁻¹, with the largest move of an atom taken as 0.1 Å, the first-order changes of length include +0.07 Å for Mo–Se (2.51 Å long).", "For the three strongest lines above 50 cm⁻¹, the sites with at least 15% of the kinetic energy are: Se1 (50%) and Se2 (50%) in the A1 line at 248 cm⁻¹; Mo1 (40%), S4 (30%) and S5 (30%) in the E line at 379 cm⁻¹; S1 (26%), S2 (25%), S5 (25%) and S4 (23%) in the A1 line at 412 cm⁻¹. An element's sites are numbered in the structure's order.", "With a least direct gap of only 0.98 eV in r²SCAN+rVV10, the Raman strengths are rough, and in our test a gap of 1.2 eV gave ZnO the wrong strongest line. They grow fast as a gap narrows, so any error in the gap shows in them, and a laser of 2.33 eV that is near the real gap, or above it, gives other strengths, by resonance.", "The lowest frequency is too near zero to tell whether the crystal would distort, since for such a vibration a real one under 20 cm⁻¹ can't be told from an imaginary one.", "The remaining notes are on the crystal's structure and ground state.", "At its size, the gap in r²SCAN+rVV10 is typically 20 to 40% too narrow, by our tests, and can be under half the real one."]}, "run_times": {"this_property": ["r²SCAN+rVV10 finite-difference Γ-point phonons with their ground state (12 atoms, 144 k-points): 2.5 min on 16 vCPUs (Intel Xeon).", "r²SCAN DFPT permittivity and Born charges with their ground state (12 atoms, 144 k-points, further k-points of its own for the field's response): 51 s on 16 vCPUs (Intel Xeon).", "r²SCAN DFPT Raman tensors and χ⁽²⁾ with their ground state (12 atoms, 49 k-points, 338-point k-mesh for the density and further k-points of its own for the field's response): 4.8 min on 16 vCPUs (Intel Xeon).", "Together these used 2.2 vCPU-hours."]}}